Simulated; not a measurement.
{"formula": "Ag2CdSiSeS3", "space_group": "Cm", "property": "phonon spectrum", "method": {"name": "harmonic phonons by finite displacements in r²SCAN", "program": "The DFT code for the forces and phonopy 4.13 for the dynamical matrices, with our own scripts for the force constants, their interpolation and the sums", "known_error": "In our tests of r²SCAN on insulators without moments, the highest optical frequency at Γ, without any longitudinal shift, was typically 1.3% from the measured one (91 crystals) and the entropy at 298 K 1.2% (62), with nine in ten within about 6 and 4%, but one soft polar mode was 30% too low. Those tests had phonopy's usual interpolation, and not this one, which hasn't been tested against measurement. It's least sure for the softest sound waves, which it can make too stiff or too soft, and so for the displacements, above all in layers, chains or molecules."}, "notes": ["The force constants are from frozen waves at 6 distinct wavevectors, on a superlattice that is at least 11 Å across.", "The LO–TO splitting is from Born charges and ε∞ found by perturbation theory with r²SCAN.", "The optical frequencies at Γ are without the shift of the longitudinal modes.", "The sums over the modes are given whether or not the crystal survives to each temperature, and leave out anharmonicity and thermal expansion.", "An instability between the calculated wavevectors could be missed, as could a weak one to a uniform strain.", "The Debye temperature is that of a Debye spectrum with the same mean frequency, and can lie far from the usual one, which rests on the sound waves.", "Wavevectors q are in the reciprocal axes of the conventional cell.", "The remaining notes are on the crystal's structure and ground state.", "r²SCAN puts Cu's and Ag's filled d levels too high, so such a compound's gap is typically 0.6 to 1.1 eV too narrow, and can close."], "values": {"has_imaginary_modes": false, "highest_frequency_cm-1": 525, "optical_frequencies_at_gamma_cm-1": [34, 34, 50, 60, 65, 78, 128, 131, 154, 184, 189, 228, 235, 248, 267, 269, 280, 337, 435, 471, 499], "highest_longitudinal_frequency_at_gamma_cm-1": 525, "frequencies_at_zone_boundary_cm-1": {"q = (1/2, 1/2, 1/2)": [20, 31, 39, 43, 54, 60, 75, 84, 103, 128, 141, 157, 180, 188, 218, 238, 248, 254, 274, 283, 335, 441, 486, 506], "q = (1/2, 1/2, 0)": [22, 32, 38, 46, 50, 62, 74, 84, 99, 133, 146, 153, 175, 189, 217, 235, 246, 260, 272, 285, 339, 447, 492, 494], "q = (1, 0, 1/2)": [24, 38, 39, 43, 45, 54, 60, 71, 94, 134, 144, 167, 186, 190, 212, 221, 250, 260, 273, 280, 341, 445, 491, 510], "q = (1, 0, 0)": [27, 36, 39, 43, 48, 52, 57, 70, 94, 136, 142, 172, 177, 185, 216, 221, 251, 261, 275, 285, 338, 452, 483, 511], "q = (0, 0, 1/2)": [28, 28, 32, 36, 39, 62, 65, 66, 94, 130, 139, 166, 184, 193, 231, 231, 245, 260, 267, 277, 337, 442, 476, 520]}, "dispersion_cm-1": {"(ζ, 0, 0)": {"ζ = 0": [0, 0, 0, 34, 35, 50, 60, 65, 78, 131, 135, 161, 184, 189, 227, 238, 248, 269, 269, 280, 340, 459, 471, 499], "ζ = 1/4*": [20, 20, 36, 38, 46, 49, 66, 67, 79, 134, 135, 158, 185, 188, 226, 239, 245, 266, 270, 281, 339, 458, 475, 499], "ζ = 1/2*": [25, 30, 36, 43, 44, 61, 69, 77, 93, 133, 142, 153, 183, 189, 222, 238, 244, 260, 271, 281, 337, 456, 481, 500], "ζ = 3/4*": [25, 34, 36, 46, 46, 58, 66, 70, 94, 135, 143, 163, 179, 189, 218, 227, 249, 260, 273, 283, 337, 453, 483, 507], "ζ = 1": [27, 36, 39, 43, 48, 52, 57, 70, 94, 136, 142, 172, 177, 185, 216, 221, 251, 261, 275, 285, 338, 452, 483, 511]}, "(0, ζ, 0)": {"ζ = 0": [0, 0, 0, 34, 35, 51, 60, 66, 78, 128, 144, 154, 189, 191, 228, 235, 253, 267, 271, 280, 337, 435, 499, 503], "ζ = 1/4*": [18, 24, 28, 36, 48, 50, 60, 69, 80, 128, 144, 157, 184, 189, 224, 233, 248, 268, 270, 285, 338, 436, 497, 502], "ζ = 1/2*": [29, 30, 38, 43, 48, 56, 59, 82, 89, 130, 144, 164, 175, 187, 217, 229, 246, 267, 272, 290, 338, 441, 494, 502], "ζ = 3/4*": [29, 33, 40, 44, 51, 57, 58, 74, 94, 134, 143, 169, 176, 185, 215, 224, 248, 264, 274, 287, 338, 448, 487, 507], "ζ = 1": [27, 36, 39, 43, 48, 52, 57, 70, 94, 136, 142, 172, 177, 185, 216, 221, 251, 261, 275, 285, 338, 452, 483, 511]}, "(0, 0, ζ)": {"ζ = 0": [0, 0, 0, 34, 34, 50, 60, 65, 78, 131, 133, 158, 184, 189, 227, 235, 248, 268, 269, 282, 338, 438, 471, 520], "ζ = 1/8*": [11, 13, 27, 35, 36, 48, 60, 65, 79, 132, 133, 159, 186, 189, 228, 235, 247, 268, 268, 281, 338, 438, 472, 520], "ζ = 1/4*": [21, 22, 35, 36, 42, 52, 61, 65, 81, 133, 135, 161, 187, 189, 229, 233, 246, 265, 268, 279, 338, 440, 473, 520], "ζ = 3/8*": [26, 28, 33, 36, 39, 61, 64, 66, 88, 132, 138, 164, 185, 192, 230, 232, 245, 262, 267, 277, 337, 441, 475, 520], "ζ = 1/2": [28, 28, 32, 36, 39, 62, 65, 66, 94, 130, 139, 166, 184, 193, 231, 231, 245, 260, 267, 277, 337, 442, 476, 520]}}, "density_of_states": {"bin_width_cm-1": 40, "percent_of_modes": [13, 20, 5, 10, 11, 8, 13, 4, 4, 0, 0, 4, 8, 0]}, "mean_frequency_cm-1": 190, "mean_frequency_by_element_cm-1": {"Ag": 68, "Cd": 91, "Si": 371, "Se": 150, "S": 258}, "debye_temperature_of_the_mean_frequency_K": 365, "widest_gap_cm-1": 94, "branch_groups": [{"branches": 9, "range_cm-1": [0, 103], "kinetic_energy_percent": {"Ag": 57, "Cd": 26}}, {"branches": 5, "range_cm-1": [128, 193], "kinetic_energy_percent": {"Se": 40, "S": 27, "Ag": 12, "Si": 12}}, {"branches": 6, "range_cm-1": [212, 289], "kinetic_energy_percent": {"S": 86}}, {"branches": 1, "range_cm-1": [334, 341], "kinetic_energy_percent": {"S": 65, "Si": 22, "Se": 12}}, {"branches": 1, "range_cm-1": [435, 460], "kinetic_energy_percent": {"Si": 59, "S": 37}}, {"branches": 2, "range_cm-1": [471, 525], "kinetic_energy_percent": {"Si": 63, "S": 37}}], "zero_point_energy_meV_per_atom": 35.4, "vibrational_free_energy_meV_per_atom": {"50 K": 34, "100 K": 28, "200 K": 4, "298 K": -29, "600 K": -173, "1000 K": -422}, "vibrational_entropy_J_per_K_mol_atoms": {"50 K": 7.6, "100 K": 15.8, "200 K": 28.2, "298 K": 36.9, "600 K": 53.4, "1000 K": 65.9}, "isochoric_heat_capacity_J_per_K_mol_atoms": {"50 K": 9.0, "100 K": 14.9, "200 K": 20.6, "298 K": 22.6, "600 K": 24.3, "1000 K": 24.7}, "isochoric_specific_heat_at_298_K_J_per_g_K": 0.341, "mean_on_site_force_constant_N_per_m": {"Ag": 47, "Cd": 81, "Si": 264, "Se": 132, "S": 148}, "rms_displacement_along_one_axis_at_298_K_Å": {"Ag": 0.2, "Cd": 0.146, "Si": 0.103, "Se": 0.137, "S": 0.129}, "rms_displacement_along_one_axis_at_0_K_Å": {"Ag": 0.058, "Cd": 0.049, "Si": 0.049, "Se": 0.047, "S": 0.054}, "rms_displacement_by_axis_at_298_K_Å": {"Ag": {"a": 0.197, "b": 0.228, "c": 0.176}, "Cd": {"a": 0.138, "b": 0.137, "c": 0.153}, "Si": {"a": 0.102, "b": 0.1, "c": 0.106}, "Se": {"a": 0.113, "b": 0.168, "c": 0.133}, "S": {"a": 0.135, "b": 0.123, "c": 0.125}}}, "structure": {"cell": {"a": 8.005, "b": 7.876, "c": 7.055, "beta": 124.02}, "sites": [["Ag", "4b", 0, 0.2284, 0], ["Cd", "2a", 0.4811, 0, 0.4862], ["Si", "2a", 0.9773, 0, 0.4823], ["Se", "2a", 0.321, 0, 0.7285], ["S", "2a", 0.8676, 0, 0.6972], ["S", "4b", 0.3756, 0.2827, 0.2621]], "relaxed_in": "r²SCAN", "starting_structure": "a calculated one from the Open Quantum Materials Database"}, "ground_state": {"method": "r²SCAN", "program": "dft", "energy_above_hull_meV_per_atom": 25, "magnetic_order": "none"}, "notes_on_the_results": {"notes": ["For the interpolation, each force constant, apart from the dipoles' part, which is summed by Ewald's method, is shared among its pair's periodic images, with weights that fall as the seventh power of their distance, and the shares are then adjusted to meet Born and Huang's conditions of rotational invariance and zero stress. That leaves the modes at the superlattice's own wavevectors as they were calculated.", "The zone's boundary is listed only where a wave doubles the cell. The softest mode there has 71% of its kinetic energy on Ag, 11% on Se and 11% on Cd. Ag moves furthest.", "The dispersion's lines are in the reciprocal axes of the conventional cell, and run from Γ up to the wave that doubles the primitive cell. A point with * is interpolated, which is least sure for the lowest branches, and can make a real mode imaginary, or an imaginary one real. At ζ = 0 the longitudinal modes have their shift for that direction."]}, "run_times": {"this_property": ["r²SCAN single point, 29 runs (8 atoms, 128 k-points): 25 to 40 s each on 4 vCPUs (AMD EPYC), summing to 16 min.", "r²SCAN single point, 92 runs (16 atoms, 64 k-points): 12 to 32 s each on 16 vCPUs (AMD EPYC), summing to 31 min.", "r²SCAN DFPT permittivity and Born charges with their ground state (8 atoms, 128 k-points, further k-points of its own for the field's response): 66 s on 16 vCPUs (AMD EPYC).", "phonopy, phonon spectrum and thermal properties from given force constants (8 atoms): 2 s on 4 vCPUs (Intel Xeon).", "phonopy, phonon spectrum and thermal properties from given force constants (8 atoms): 16 s on 1 vCPU (Intel Xeon).", "phonopy, phonon density of states from given force constants (8 atoms): 7 s on 1 vCPU (Intel Xeon).", "phonopy, phonon dispersion from given force constants (8 atoms): 1 s on 1 vCPU (Intel Xeon).", "Together these used 9.6 vCPU-hours."]}}